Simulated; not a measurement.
{"formula": "CaTiS3", "space_group": "Pnma", "property": "effective masses", "method": {"name": "r²SCAN without spin–orbit coupling or phonons, as the bare bands' conductivity masses, averaged over each edge's carriers at 300 K", "program": "The DFT code and BoltzTraP2 26.3.1"}, "notes": ["A carrier's mass is the harmonic mean over directions.", "The distance to the next band is the least at one k-point, among the states within 0.1 eV of the edge."], "caution": "Some of these results are doubtful; see the notes after them.", "structure": {"cell": {"a": 6.78, "b": 9.247, "c": 6.36}, "sites": [["Ca", "4c", 0.0926, 0.25, 0.4681], ["Ti", "4a", 0, 0, 0], ["S", "4c", 0.4818, 0.25, 0.6086], ["S", "8d", 0.192, 0.5535, 0.6859]], "relaxed_in": "r²SCAN", "starting_structure": "a calculated one from the Alexandria database"}, "values": {"electron_mass_mₑ": 0.45, "electron_masses_by_direction_mₑ": {"along b": 0.34, "along a": 0.48, "along c": 0.59}, "electron_density_of_states_mass_mₑ": 1.5, "effective_density_of_conduction_states_at_300_K_per_cm3": 4.7e+19, "conduction_bottom_at": "Γ", "distance_to_the_next_conduction_band_eV": 0.0, "hole_mass_mₑ": 0.37, "hole_masses_by_direction_mₑ": {"along b": 0.25, "along c": 0.42, "along a": 0.55}, "hole_density_of_states_mass_mₑ": 0.36, "effective_density_of_valence_states_at_300_K_per_cm3": 5.4e+18, "valence_top_at": "Γ", "distance_to_the_next_valence_band_eV": 0.03}, "ground_state": {"method": "r²SCAN", "program": "dft", "energy_above_hull_meV_per_atom": 66, "magnetic_order": "none"}, "notes_on_the_results": {"notes": ["The gap of these bands, 0.54 eV, is well under HSE06's with spin–orbit coupling, 1.01, so a light band's mass is probably too light.", "The remaining notes are on the crystal's structure and ground state.", "At its size, the gap in r²SCAN is typically 20 to 40% too narrow, by our tests, and can be under half the real one."], "on_the_method": {"known_error": "These bands' gap is far from HSE06's, which our tests don't cover, and a light band's mass can then be off by a factor of two or more."}}, "run_times": {"this_property": ["r²SCAN single point with band energies, 6 runs (20 atoms, 72 k-points): from 9 s (bands at 36 k-points) to 25 s (bands at 320 k-points) on 16 vCPUs (AMD EPYC), summing to 1.9 min.", "BoltzTraP2, band interpolation and Boltzmann transport (20 atoms, 8 bands, 693 irreducible k-points): 22 s on 4 vCPUs (AMD EPYC).", "Together these used 32 vCPU-minutes."]}}